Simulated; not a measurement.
{"formula": "C22H10F6", "space_group": "P2_1/c", "property": "electric field gradients and quadrupole couplings", "method": {"name": "r²SCAN+rVV10", "program": "dft", "known_error": "In our tests on 74 crystals, 83 quadrupole couplings of various elements lay typically 10% from the measured ones, and within 25% four times in five, though small ones can be far off."}, "notes": ["The gradients are for atoms at rest. Vzz is the tensor's principal value of largest size. A coupling is the size of eQVzz/h, for the isotope's tabulated quadrupole moment Q (Stone, IAEA, INDC(NDS)-0833, 2021). A site's number counts its element's sites in the structure's order.", "Our tests had no ²H. Where water or a CH₃, NH₃ or NH₄ group turns, a measured coupling is an average, and can be far smaller.", "The remaining notes are on the crystal's structure and ground state.", "In a crystal of molecules, the gap in r²SCAN+rVV10 was typically 35 to 45% narrower than by G₀W₀ in our tests."], "structure": {"cell": {"a": 6.7, "b": 13.105, "c": 9.045, "beta": 105.82}, "sites": [["C", "4e", 0.0178, 0.1046, 0.0238], ["C", "4e", 0.0775, 0.5663, 0.6212], ["C", "4e", 0.0963, 0.0382, 0.145], ["C", "4e", 0.2408, 0.5437, 0.1126], ["C", "4e", 0.2813, 0.0558, 0.6652], ["C", "4e", 0.3002, 0.6258, 0.2117], ["C", "4e", 0.3828, 0.075, 0.8198], ["C", "4e", 0.4065, 0.6105, 0.3663], ["C", "4e", 0.4226, 0.1762, 0.8793], ["C", "4e", 0.448, 0.5089, 0.4217], ["C", "4e", 0.4751, 0.6932, 0.4708], ["H", "4e", 0.1608, 0.5574, -0.0068], ["H", "4e", 0.2326, 0.1196, 0.5873], ["H", "4e", 0.265, 0.7029, 0.1697], ["H", "4e", 0.3691, 0.2397, 0.8018], ["H", "4e", 0.4438, 0.7294, 0.928], ["F", "4e", 0.0323, 0.205, 0.047], ["F", "4e", 0.1502, 0.6301, 0.7382], ["F", "4e", 0.1905, 0.0748, 0.2837]], "relaxed_in": "r²SCAN+rVV10", "starting_structure": "a measured one from the Crystallography Open Database"}, "values": {"sites": {"C1": {"Vzz_1e21_V_per_m2": 4.19, "asymmetry": 0.39}, "C2": {"Vzz_1e21_V_per_m2": 4.24, "asymmetry": 0.37}, "C3": {"Vzz_1e21_V_per_m2": 4.14, "asymmetry": 0.4}, "C4": {"Vzz_1e21_V_per_m2": 3.17, "asymmetry": 0.05}, "C5": {"Vzz_1e21_V_per_m2": 2.78, "asymmetry": 0.21}, "C6": {"Vzz_1e21_V_per_m2": 2.89, "asymmetry": 0.15}, "C7": {"Vzz_1e21_V_per_m2": 2.83, "asymmetry": 0.16}, "C8": {"Vzz_1e21_V_per_m2": 2.83, "asymmetry": 0.17}, "C9": {"Vzz_1e21_V_per_m2": 2.88, "asymmetry": 0.33}, "C10": {"Vzz_1e21_V_per_m2": 2.61, "asymmetry": 0.01}, "C11": {"Vzz_1e21_V_per_m2": 2.8, "asymmetry": 0.36}, "H1": {"Vzz_1e21_V_per_m2": 2.89, "asymmetry": 0.06, "Vzz_axis": "towards a neighbouring C", "isotope": "2H", "quadrupole_coupling_size_MHz": 0.2, "highest_NQR_line_MHz": 0.153}, "H2": {"Vzz_1e21_V_per_m2": 2.86, "asymmetry": 0.07, "Vzz_axis": "towards a neighbouring C", "isotope": "2H", "quadrupole_coupling_size_MHz": 0.198, "highest_NQR_line_MHz": 0.151}, "H3": {"Vzz_1e21_V_per_m2": 2.88, "asymmetry": 0.07, "Vzz_axis": "towards a neighbouring C", "isotope": "2H", "quadrupole_coupling_size_MHz": 0.199, "highest_NQR_line_MHz": 0.153}, "H4": {"Vzz_1e21_V_per_m2": 2.85, "asymmetry": 0.06, "Vzz_axis": "towards a neighbouring C", "isotope": "2H", "quadrupole_coupling_size_MHz": 0.197, "highest_NQR_line_MHz": 0.151}, "H5": {"Vzz_1e21_V_per_m2": 2.85, "asymmetry": 0.06, "Vzz_axis": "towards a neighbouring C", "isotope": "2H", "quadrupole_coupling_size_MHz": 0.197, "highest_NQR_line_MHz": 0.15}, "F1": {"Vzz_1e21_V_per_m2": 29.3, "asymmetry": 0.11}, "F2": {"Vzz_1e21_V_per_m2": 29.1, "asymmetry": 0.12}, "F3": {"Vzz_1e21_V_per_m2": 29.3, "asymmetry": 0.11}}}, "ground_state": {"method": "r²SCAN+rVV10", "program": "dft", "energy_above_hull_meV_per_atom": 274, "magnetic_order": "none"}, "notes_on_the_results": {"notes": ["The remaining notes are on the crystal's structure and ground state.", "Its volume ends 5% smaller than in the measured structure from which it began. The calculation leaves out thermal and zero-point expansion."]}, "run_times": {"this_property": ["r²SCAN+rVV10 single point with electric field gradients (76 atoms, 48 k-points): 16 s on 16 vCPUs (AMD EPYC)."]}}